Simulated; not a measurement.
{"material": "amorphous Si₅₃Mg₄₇ oxynitride with 41% N", "nominal_atomic_percent": {"Mg": 20.71, "N": 22.94, "O": 33.01, "Si": 23.35}, "how_its_cells_were_made": "The learned potential PET-MAD-S 1.6 cooled 6 melts of about 101 atoms (starting temperature 3500 to 4100 K) at 77 to 90 K/ps, with its pressure corrected to DFT's, to 45% of their starting temperature, and then to 300 K in a few ps. VASP, in r²SCAN+rVV10 without spin, then relaxed each glass's atoms and volume at 0 K. Springs kept the hot anions from pairing. So fast a quench leaves more disorder than a real glass has, and the composition may really crystallise or unmix.", "cell": "Number 3 of 6. One cell's values scatter about the glass's.", "atoms_in_the_cell": {"Mg": 22, "N": 24, "O": 34, "Si": 24}, "structure": {"method": "A learned potential's quench, last relaxed in r²SCAN+rVV10 by our DFT code.", "cubic_cell_side_angstrom": 10.523, "positions_angstrom": {"Mg": [[0.99, 8.42, 4.78], [8.01, 5.11, 2.2], [2.43, 8.99, 9.28], [8.24, 4.63, 9.59], [2.29, 3.32, 0.66], [2.95, 4.44, 4.04], [5.32, 9.7, 8.45], [2.03, 1.49, 8.21], [8.09, 3.41, 6.39], [8.9, 8.38, 10.19], [6.8, 2.24, 0.35], [6.22, 5.61, 6.46], [0.01, 3.39, 2.96], [6.17, 8.22, 1.16], [0.6, 0.56, 2.87], [3.24, 4.19, 7.26], [0.26, 0.58, 10.37], [6.87, 8.23, 4.02], [5.11, 2.63, 4.94], [10.11, 0.97, 6.07], [3.87, 7.47, 5.81], [7.88, 0.21, 8.91]], "N": [[6.93, 0.98, 2.11], [0.87, 4.22, 4.66], [3.86, 2.61, 8.44], [5.03, 9.27, 2.53], [7.22, 2.06, 4.86], [0.77, 2.45, 6.91], [0.23, 8.98, 2.94], [6.73, 8.96, 9.81], [10.22, 7.4, 1.1], [2.64, 7.91, 1.71], [1.3, 5.07, 7.45], [5.34, 6.58, 9.88], [8.81, 6.57, 3.4], [9.55, 4.54, 0.85], [0.4, 2.03, 1.39], [5.99, 1.35, 9.18], [0.8, 3.08, 9.55], [7.94, 8.81, 2.26], [9.07, 8.97, 8.12], [6.08, 6.04, 2.02], [3.92, 1.85, 0.74], [2.67, 6.69, 9.57], [6.9, 7.12, 7.63], [10.52, 6.79, 5.59]], "O": [[2.62, 6.04, 5.4], [5.48, 6.92, 4.64], [3.56, 5.94, 2.88], [3.55, 0.08, 9.15], [5.45, 1.3, 6.53], [1.5, 5.38, 1.25], [6.46, 10.18, 4.56], [9.22, 4.02, 7.93], [8.19, 8.01, 5.52], [8.49, 3.32, 2.9], [0.8, 10.47, 8.49], [4.06, 8.24, 7.89], [1.19, 9.48, 0.26], [6.25, 3.64, 7.24], [6.77, 9.74, 6.94], [1.16, 7.97, 7.94], [6.5, 4.15, 0.13], [9.09, 0.7, 3.12], [0.3, 9.7, 6.08], [0.06, 6.08, 9.48], [4.36, 5.76, 7.41], [3.89, 4.95, 0.69], [4.67, 1.35, 3.44], [2.68, 2.91, 2.74], [8.28, 1.14, 6.9], [8.02, 5.26, 5.62], [8.66, 2.38, 10.16], [0.74, 1.59, 4.49], [7.97, 6.57, 10.1], [3.08, 2.99, 5.55], [5.07, 4.43, 4.24], [9.01, 10.35, 0.38], [2.64, 0.08, 2.57], [2.98, 8.7, 4.42]], "Si": [[8.3, 10.4, 1.85], [5.5, 5.35, 0.54], [3.38, 9.06, 2.88], [1.02, 8.48, 1.49], [9.38, 7.91, 2.58], [1.33, 6.42, 8.56], [5.14, 5.83, 3.43], [10.07, 2.97, 0.27], [1.42, 2.77, 5.38], [2.93, 6.23, 1.32], [8.95, 6.49, 5.08], [4.29, 1.45, 9.7], [7.81, 8.41, 7.09], [5.47, 2.35, 7.85], [6.78, 7.33, 9.28], [7.91, 1.91, 3.36], [0.29, 3.68, 8.01], [4.13, 6.76, 8.68], [0.02, 5.82, 0.57], [3.44, 1.56, 2.3], [0.12, 9.24, 7.61], [6.94, 0.67, 5.94], [5.76, 0.14, 3.12], [1.1, 5.57, 5.71]]}}, "density": {"method": "The volume that VASP's r²SCAN+rVV10 gave after the learned potential's quench.", "known_error": "It was 4% from the measured density (root mean square) in 45 oxide glasses and dense films.", "g_per_cm3": 2.98}, "thermal_conductivity": {"method": "Calculated by the harmonic theory of Allen and Feldman, in r²SCAN+rVV10 without spin, by our plane-wave PAW DFT code. That relaxed the cell's atoms again at its volume, to 0.003 eV/Å, and found its force constants by perturbation theory, at 500 eV and Γ. They were interpolated to 4×4×4 wavevectors, with the long-ranged forces of the Born charges. A mode's diffusivity sums its couplings to the others by the heat flux, and we gave that sum's delta function a Gaussian's standard deviation of 1.4 meV, which is four spacings of the lower half of the modes. The modes have Bose–Einstein statistics, and the structure is frozen at every temperature. Anharmonicity, the long free paths of sound waves, any electrons' heat and a film's interfaces are left out.", "known_error": "It usually reads low, and it failed its check on films. For about 55 bulk oxide glasses at room temperature, it gave a median 0.8 of the measured value, and 0.65 to 1.1 for eight in ten. About a quarter of those were measured as diffusivities, which we multiplied by our own heat capacities. For 19 oxide and nitride films the median was 0.8 too, but that range was 0.5 to 1.6, and it predicted the changes between one laboratory's films no better than assuming none. In–Zn and In–Ga–Zn oxides read 0.45 to 0.75, and no oxide of Hf or Zr could be checked. Other temperatures are nearly unchecked, and the cold values can be much lower still, as Si₃N₄'s was at 100 K.", "cautions": ["Some of these results are doubtful; see the notes after them."], "at_300_k_w_per_m_k": 1.28, "along_x_y_and_z_at_300_k_w_per_m_k": [1.3, 1.31, 1.23], "by_temperature_w_per_m_k": {"100 K": 0.562, "150 K": 0.844, "200 K": 1.04, "250 K": 1.18, "300 K": 1.28, "400 K": 1.41, "500 K": 1.48, "600 K": 1.53}, "notes_on_the_results": {"cautions": ["In this cell, some interpolated modes away from Γ are imaginary, and are left out.", "In this cell, halving or doubling the Gaussian changes the value at 100 K by 11%."]}}, "dielectric_response": {"method": "Perturbation theory in r²SCAN+rVV10 by our DFT code, on a shifted 2×2×2 mesh, with the ions' part from the harmonic modes at Γ. One soft mode can dominate that part in a cell.", "known_error": "These weren't themselves checked against measurements. In 356 oxide cells both constants were a median 2% above those of a method in VASP, whose static constant erred by about 25% against measured oxides. That one was 1.6 to 1.8 times too high for five of nine films with much La or Zr, and only 0.4 to 0.6 of the four highest measured constants, those of Nb₂O₅, SrTa₂O₆, LaLuO₃ and a bismuth borate.", "electronic_dielectric_constant": 3.22, "static_dielectric_constant": 10.2, "mean_born_charges_e": {"Mg": 2.09, "N": -2.22, "O": -1.92, "Si": 3.02}}, "run_times": ["r²SCAN+rVV10 relaxation, perturbation theory with a field and Allen–Feldman sums in our DFT code (104 atoms): 468 s on 16 vCPUs (AMD EPYC)."]}